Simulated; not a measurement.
{"formula": "MgMnF4", "space_group": "P2_1/c", "property": "electronic permittivity and Born charges", "method": {"name": "HSE06 perturbation theory, with the ions held, on the structure from r²SCAN+U (U = 1.7 eV on Mn), in its magnetic order", "program": "dft", "known_error": "In our tests of HSE06 on 15 magnetic insulators, beside four in which it gave no value or didn't finish, the electronic permittivity was typically 6% from the measured one, and no crystal's mean error was much over 10%, except in two compounds of Eu, whose values were 20 and 51% too high."}, "notes": ["The indices and the reflectance, at normal incidence, hold well below the gap and above the vibrations, and the polarisability is by Clausius and Mossotti's relation. A single permittivity is a mean over directions, and the single index and the reflectance follow from the mean electronic permittivity. The principal indices are listed lowest first, and the birefringence is their spread.", "Tensors have x along a and y in the plane of a and b, and a Born tensor is that of the atom at its site's listed position, with a row for each direction of the field. An element's sites are numbered in the structure's order.", "The structure's stability wasn't tested in HSE06.", "The remaining notes are on the crystal's structure and ground state.", "In our tests on five chlorides and bromides, the gap in r²SCAN with a U was up to 1.5 eV too narrow. We have tested no fluoride, whose gap may be several eV too narrow.", "r²SCAN+U can choose the wrong magnetic order, or give one to a crystal that really has none."], "structure": {"cell": {"a": 5.688, "b": 4.787, "c": 5.672, "beta": 111.6}, "sites": [["Mg", "2a", 0, 0, 0], ["Mn", "2d", 0.5, 0, 0.5], ["F", "4e", 0.1367, 0.2054, 0.3331], ["F", "4e", 0.3374, 0.6767, 0.6328]], "relaxed_in": "r²SCAN+U (U = 1.7 eV on Mn)", "starting_structure": "a calculated one from the Alexandria database"}, "values": {"electronic_permittivity": 2.1, "refractive_index": 1.45, "principal_refractive_indices": [1.441, 1.446, 1.465], "birefringence": 0.024, "reflectance_below_the_gap": 0.034, "electronic_polarisability_Å3_per_formula_unit": 4.61, "electronic_permittivity_tensor": [[2.09, 0, 0.03], [0, 2.09, 0], [0.03, 0, 2.13]], "born_charges_e": [{"site": "Mg", "mean": 2.07, "tensor": [[2.12, 0.1, 0.09], [0.04, 2.0, -0.1], [0.1, -0.02, 2.09]]}, {"site": "Mn", "mean": 2.3, "tensor": [[2.22, 0.1, 0.08], [0.14, 2.28, 0], [0.08, -0.11, 2.4]]}, {"site": "F1", "mean": -1.08, "tensor": [[-1.14, 0.24, -0.1], [0.25, -1.03, -0.1], [-0.09, -0.09, -1.06]]}, {"site": "F2", "mean": -1.11, "tensor": [[-1.03, -0.27, 0.01], [-0.26, -1.11, 0.24], [0, 0.26, -1.18]]}]}, "measured": ["Measured on MgMnF4 (phase not stated): refractive index 1.42 (at 589 nm, middle principal value).", "Measured on MgMnF4 (phase not stated): refractive index 1.452 (at 589 nm, greatest principal value)."], "ground_state": {"method": "r²SCAN+U", "program": "dft", "energy_above_hull_meV_per_atom": 7, "magnetic_order": "antiferromagnetic"}, "run_times": {"this_property": ["HSE06 single point (24 atoms, 8 k-points, spin-polarised): 17 s on 16 vCPUs (AMD EPYC).", "HSE06 DFPT permittivity and Born charges with their ground state (24 atoms, 8 k-points, further k-points of its own for the field's response, spin-polarised): 3.2 min on 16 vCPUs (AMD EPYC).", "Together these used 56 vCPU-minutes."]}}